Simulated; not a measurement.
{"formula": "C5H6S4", "space_group": "C2/c", "property": "refractive index and optical absorption", "method": {"name": "r²SCAN+rVV10 by independent particles, moved to HSE06's gap, without excitons, local fields, phonons or spin–orbit coupling", "program": "dft", "known_error": "In our tests on three crystals of molecules or rare-gas atoms the refractive index was 6 to 9% too high, partly because their relaxed cells are denser than the measured ones."}, "notes": ["Local fields, which are strong in a molecule or a molecular ion, would lower the index most along its bonds, and can halve the birefringence.", "The onsets rest on HSE06's gap, which is too narrow in such crystals, and leave out excitons, which lower a real edge and so take back much of that error, or reverse it. In our two tests, that gap lay 0.3 and 0.4 eV above the measured edge of absorption.", "Coordinates of k are in the reciprocal axes of the conventional cell.", "The remaining notes are on the crystal's structure and ground state.", "In a crystal of molecules, the gap in r²SCAN+rVV10 was typically 35 to 45% narrower than by G₀W₀ in our tests."], "values": {"refractive_index_at_long_wavelengths": 2.11, "electronic_permittivity": 4.44, "refractive_index_at_589_nm": 2.29, "refractive_index_at_589_nm_by_polarisation": {"at 26° from c": 2.1, "along b": 2.11, "at 32° from a": 2.63}, "birefringence_at_long_wavelengths": 0.389, "birefringence_at_589_nm": 0.521, "abbe_number": 5.7, "onset_of_direct_absorption_at_1_per_μm_eV": 3.01, "onset_above_band_gap_eV": 0.03, "onset_of_direct_absorption_at_10_per_μm_eV": 3.03, "direct_absorption_at_589_nm_per_μm": 0, "efficiency_of_an_ideal_solar_cell_0.5_μm_thick_by_direct_absorption_percent": 4.5}, "structure": {"cell": {"a": 15.501, "b": 7.52, "c": 13.342, "beta": 96.29}, "sites": [["C", "8f", 0.0016, 0.2322, 0.4477], ["C", "8f", 0.0703, 0.1997, 0.1366], ["C", "8f", 0.1524, 0.4037, 0.5151], ["C", "8f", 0.2222, 0.0204, 0.8864], ["C", "8f", 0.2263, 0.4926, 0.0207], ["H", "8f", 0.0242, 0.2936, 0.9877], ["H", "8f", 0.0487, 0.12, 0.1974], ["H", "8f", 0.0345, 0.1079, 0.4709], ["H", "8f", 0.0981, 0.3237, 0.168], ["H", "8f", 0.1218, 0.1259, 0.1053], ["H", "8f", 0.2569, 0.0802, 0.0445], ["S", "8f", 0.0831, 0.3803, 0.406], ["S", "8f", 0.1305, 0.1369, 0.8567], ["S", "8f", 0.1304, 0.2958, 0.6245], ["S", "8f", 0.2381, 0.3988, 0.7096]], "relaxed_in": "r²SCAN+rVV10", "starting_structure": "a measured one from the Crystallography Open Database"}, "ground_state": {"method": "r²SCAN+rVV10", "program": "dft", "energy_above_hull_meV_per_atom": 136, "magnetic_order": "none"}, "notes_on_the_results": {"notes": ["Every transition is moved up by 0.63 eV, which makes the least direct gap 3.01 eV, as in HSE06. The band gap in HSE06 is 2.98 eV, and without phonons nothing is absorbed between the two.", "The transition across r²SCAN+rVV10's least direct gap, at a point near k = (1, 0.16, 0), is weak: its Kane energy 2|p|²/m is 0.78 eV, as a mean over polarisations. That is summed over the 2 transitions within about 0.03 eV of the lowest. The first transition at that point whose mean Kane energy is 1 eV or more lies 0.61 eV higher. But absorption is strong just above that gap, so the transition across the least direct gap doesn't describe the edge.", "The polarisations' onsets lie close together: their spread, from where one reaches 1 per μm to where all do, is 0.07 eV.", "Up to 10 eV, the mean ε₂, smoothed by 0.1 eV, has 5 peaks, of which the lowest in energy and the most prominent are 7.0 at 3.3 eV, 2.1 at 5.2 eV, 5.2 at 7.5 eV and 4.6 at 9.7 eV.", "Sunlight (AM1.5G) offers 2.0 mA/cm² above the band gap of 2.98 eV, of which a film 500 nm thick on a mirror, with no reflection at its front, absorbs 1.8. With only the radiative loss of a perfect absorber with that gap, a film's efficiency would be 4.5%.", "The remaining notes are on the crystal's structure and ground state.", "Its volume ends 6% smaller and its cell's c ends 7% shorter than in the measured structure from which it began. The calculation leaves out thermal and zero-point expansion."]}, "run_times": {"this_property": ["HSE06 single point with band energies (60 atoms, 18 k-points, bands at 6 k-points): 33 s on 32 vCPUs (Intel Xeon).", "r²SCAN+rVV10 single point with independent-particle optics (60 atoms, 24 k-points, 12-point k-mesh for the optics, 269 bands, k·p interpolation between the k-points): 62 s on 16 vCPUs (Intel Xeon).", "r²SCAN+rVV10 single point with independent-particle optics (60 atoms, 24 k-points, 1 k-point for the optics, 83 empty bands): 52 s on 16 vCPUs (Intel Xeon).", "Together these used 48 vCPU-minutes."]}}